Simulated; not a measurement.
{"formula": "ErNiSi2", "space_group": "Cmcm", "property": "electric field gradients and quadrupole couplings", "method": {"name": "r²SCAN", "program": "our DFT code", "known_error": "In our tests on 74 crystals, 83 quadrupole couplings of various elements lay typically 10% from the measured ones, and within 25% four times in five, though small ones can be far off."}, "notes": ["The gradients are for atoms at rest. Vzz is the tensor's principal value of largest size. A coupling is the size of eQVzz/h, for the isotope's tabulated quadrupole moment Q (Stone, IAEA, INDC(NDS)-0833, 2021). A site's number counts its element's sites in the structure's order.", "The gradient at Ni is less sure than the known error says. In our repeats of gradients over 0.3 × 10²¹ V/m² that passed our other checks, our DFT code's and VASP's sizes differed by over a quarter at 17 of 48 sites of Ni and 12 of 44 of Ir, against 4% of all others.", "In our tests on five metals of lanthanides with 4f in the core, each relaxed in both codes, our DFT code's and VASP's gradients at atoms other than the lanthanide and Pt differed by up to a quarter, and small ones and their asymmetries by more.", "Any hyperfine field from the 4f moments of Er is left out.", "The remaining notes are on the crystal's structure and ground state.", "Er is calculated as trivalent, with its 4f electrons held in the core, so their moment and levels are left out. Its PAW file is pslibrary's, regenerated with an added f projector that was set by agreement with VASP."], "caution": "Some of these results are doubtful; see the notes after them.", "structure": {"cell": {"a": 3.924, "b": 16.383, "c": 3.922}, "sites": [["Er", "4c", 0, 0.1061, 0.25], ["Ni", "4c", 0, 0.3235, 0.25], ["Si", "4c", 0, 0.46, 0.25], ["Si", "4c", 0, 0.7496, 0.25]], "relaxed_in": "r²SCAN", "starting_structure": "a measured one from the Crystallography Open Database"}, "values": {"sites": {"Er": {"Vzz_1e21_V_per_m2": null}, "Ni": {"Vzz_1e21_V_per_m2": 0.34, "asymmetry": 0.82, "Vzz_axis": "along a", "isotope": "61Ni", "quadrupole_coupling_size_MHz": 1.35, "highest_NQR_line_MHz": 0.746}, "Si1": {"Vzz_1e21_V_per_m2": 2.11, "asymmetry": 0.88}, "Si2": {"Vzz_1e21_V_per_m2": -3.58, "asymmetry": 0.1}}}, "ground_state": {"method": "r²SCAN", "program": "our DFT code", "energy_above_hull_meV_per_atom": 0, "magnetic_order_without_4f_moments": "none"}, "notes_on_the_results": {"notes": ["In 10²¹ V/m², Vzz comes out as +8.43 (asymmetry 0.19) at Er. That isn't given as a value, since the 4f electrons are frozen as a round shell, which leaves out their own gradient.", "At Ni, a coarser mesh of k-points changes the gradient by 21%.", "By Löwdin's projections, Ni's d orbitals hold 8.89 electrons, and dxy + dx²−y² − (dxz + dyz)/2 − dz² is +0.01, with z along the axis of Vzz. These counts move charge from anions to cations, so they compare only between sites with like neighbours, and to about 0.03 electron. A positive imbalance makes Vzz more positive, but uneven p orbitals, which aren't counted, often outweigh it.", "At Si1 and Si2, a coarser mesh of k-points may change the gradient by up to a quarter, or by 0.04 × 10²¹ V/m² where it is small.", "Where the asymmetry is near 1, Vzz's sign and axis say little."]}, "run_times": {"this_property": ["Our DFT code, r²SCAN single point with electric field gradients, 2 runs (8 atoms): 12 s (1,408 k-points) and 19 s (3,264 k-points) on 16 vCPUs (AMD EPYC).", "Our DFT code, r²SCAN single point (8 atoms, 720 k-points): 25 s on 4 vCPUs (AMD EPYC).", "Together these used 9.9 vCPU-minutes."]}}